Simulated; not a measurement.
{"formula": "CsIO3", "space_group": "R3m", "property": "the gap in a hybrid made for molecules, with unscreened exchange at long range", "method": {"name": "a long-range corrected hybrid, starting from the crystal as relaxed in r²SCAN", "program": "dft", "settings": {"hybrid": "LC-wPBE"}, "run_in": "LC-ωPBE", "as_run": ["The DFT code calculated the crystal as relaxed in r²SCAN, with no atom moved, in LC-ωPBE, which has no exact exchange at short range and 100% at long range, on PBE."], "in_general": "CAM-B3LYP (Yanai et al., 2004) and LC-ωPBE (Vydrov and Scuseria, 2006) lack a crystal's screening. Spin–orbit coupling and zero-point motion are left out. Allowing for those, in our tests CAM-B3LYP's gaps were 1 to 3 eV too wide in semiconductors and main-group oxides, and LC-ωPBE's 4 to 5, reaching 5 and 7 with partly filled d shells. CAM-B3LYP was within about 1 eV in alkali halides and alkaline-earth fluorides. The DFT code gives the levels and the moments. Our own scripts find the band edges, taking levels between the k-mesh's points from a like hybrid of shorter range."}, "notes": ["The DFT code calculated the crystal as relaxed in r²SCAN, with no atom moved, in LC-ωPBE, which has no exact exchange at short range and 100% at long range, on PBE."], "values": {"band_gap_by_LC-ωPBE_in_eV": 9.44}, "structure": {"cell": {"a": 6.632, "c": 8.122}, "sites": [["Cs", "3a", 0, 0, 0], ["I", "3a", 0, 0, 0.4823], ["O", "9b", 0.1399, 0.8601, 0.3787]], "relaxed_in": "r²SCAN", "starting_structure": "a calculated one from the Open Quantum Materials Database"}, "notes_on_the_results": {"notes": ["Band gap (LC-ωPBE): 9.44 eV, direct, at the zone-boundary point k = (0, 1, 0.5). r²SCAN's own gap is 3.51 eV, and direct. Here k is in the reciprocal axes of the conventional cell."]}, "run_times": {"this_calculation": ["LC-ωPBE single point (5 atoms, 54 k-points): 10 s on 16 vCPUs (AMD EPYC).", "The DFT code, double-range-separated hybrid single point with band energies (5 atoms, 54 k-points, bands at 1 k-point): 10 s on 16 vCPUs (AMD EPYC).", "Together these used 5.3 vCPU-minutes."]}}